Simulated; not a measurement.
{"material": "ZrSe₂ on PtSTe", "family": "stacked monolayers of transition-metal dichalcogenides", "design": {"first": "PtSTe", "second": "ZrSe2"}, "what": "The band offsets of one monolayer on another. The barrier for an electron is the second sheet's conduction edge less the first's, and for a hole the first's valence edge less the second's. Where a sheet's two faces are of different elements, the one named last faces the other sheet. A polar sheet's free structure may be given either way up. No sheet's stability was tested. Structures are Cartesian, in Å.", "method": "Each free sheet is relaxed in r²SCAN+rVV10 within its structure type, after a rough relaxation in PBEsol. Its band edges against the vacuum are HSE06's, with r²SCAN's shift by spin–orbit coupling. A slightly strained common cell, relaxed in r²SCAN+rVV10, adds the dipole that joining makes. It stands for a twisted or incommensurate stack, on which the spacing and binding depend. The sheets' mixing of states and screening of each other are left out, as are excitons, and an alloy is one ordered cell. All is in VASP, without spin polarisation.", "check_against_measurements": {"summary": "Five measured barriers for electrons, all between dichalcogenides of Mo, W or Pt, were missed by 0.07 eV on average, and the difference between two that share a sheet by 0.13 eV, against 0.29 for predicting no change. Three are differences of excitons' energies that neglect their binding, so are probably too small (Baranowski 2017, Catanzaro 2023, Zhao 2024), one is converted from a valence offset (Li 2021, with Goryca 2019's gaps), and the only one from tunnelling spectra was missed by 0.26 eV (Zhang 2025). No polar sheet, no sheet of Zr, Hf or Pd, and no gap or binding energy was checked.", "properties": {"barrier for electrons": {"bar": "missed, with only five measured junctions and four independent changes, where it asks for six of each (their error in a change was 0.13 eV, against 0.29 for predicting none)", "least_change_taken_as_resolved": "0.3 eV"}}, "failed": {"barrier for holes": "an error in a change of 1.12 eV, against a bar of 0.35 and 1.07 for predicting no change, mostly through three doubtful measurements among nine"}}, "caution": "Some of these results are doubtful; see the notes after them.", "first": {"name": "PtSTe", "formula": "PtTeS", "structure_type": "octahedra, like CdI₂", "edges_against_the_facing_vacuum_eV": {"r2SCAN": {"valence": -4.989, "conduction": -3.911}, "HSE06": {"valence": -5.158, "conduction": -3.717}, "HSE06_with_spin_orbit_shift": {"valence": -4.976, "conduction": -3.746}}, "edges_in_this_cell's_zone": ["Γ", "K"], "gap_eV": 1.23, "least_direct_gap_eV": 1.786, "vacuum_rise_from_far_to_facing_side_eV": -1.621, "before_relaxing": {"symbols": ["S", "Pt", "Te"], "cell": [[3.4463, 0.0, 0.0], [-1.72315, 2.984583, 0.0], [0.0, 0.0, 17.243592]], "positions": [[-0.0, 1.989722, 7.0], [0.0, 0.0, 8.359818], [1.72315, 0.994861, 10.243592]]}, "relaxed": {"symbols": ["S", "Pt", "Te"], "cell": [[3.755893, 0.0, 0.0], [-1.877947, 3.252699, 0.0], [0.0, 0.0, 16.6527]], "positions": [[-0.0, 2.168466, 7.0], [-0.0, 0.0, 8.208981], [1.877947, 1.084233, 9.6527]]}}, "second": {"name": "ZrSe2", "formula": "ZrSe2", "structure_type": "octahedra, like CdI₂", "edges_against_the_facing_vacuum_eV": {"r2SCAN": {"valence": -5.984, "conduction": -5.126}, "HSE06": {"valence": -6.212, "conduction": -4.981}, "HSE06_with_spin_orbit_shift": {"valence": -6.053, "conduction": -4.978}}, "edges_in_this_cell's_zone": ["Γ", "M"], "gap_eV": 1.075, "least_direct_gap_eV": 1.757, "vacuum_rise_from_far_to_facing_side_eV": -0.0, "before_relaxing": {"symbols": ["Se", "Zr", "Se"], "cell": [[3.8896, 0.0, 0.0], [-1.9448, 3.368492, 0.0], [0.0, 0.0, 17.069465]], "positions": [[0.0, 2.245662, 7.0], [0.0, 0.0, 8.534733], [1.9448, 1.122831, 10.069465]]}, "relaxed": {"symbols": ["Se", "Zr", "Se"], "cell": [[3.796468, 0.0, 0.0], [-1.898234, 3.287837, 0.0], [0.0, 0.0, 17.132523]], "positions": [[-0.0, 2.191892, 7.0], [-0.0, 0.0, 8.566262], [1.898234, 1.095946, 10.132523]]}}, "alignment": "type II, with electrons in ZrSe₂ and holes in PtSTe, 0.27 eV apart", "barriers_from_first_into_second_eV": {"electron": -0.955, "hole": 0.801}, "stack": {"principal_strains": [[0.0054, 0.0054], [-0.0053, -0.0053]], "spacing_A": 3.603, "rigid_binding_meV_per_A2": 15.05, "rise_of_second_sheet_by_the_dipole_eV": 0.276, "before_relaxing": {"symbols": ["S", "Pt", "Te", "S", "Pt", "Te", "S", "Pt", "Te", "S", "Pt", "Te", "S", "Pt", "Te", "S", "Pt", "Te", "S", "Pt", "Te", "Se", "Zr", "Se", "Se", "Zr", "Se", "Se", "Zr", "Se", "Se", "Zr", "Se", "Se", "Zr", "Se", "Se", "Zr", "Se", "Se", "Zr", "Se"], "cell": [[9.990979, 0.0, 0.0], [-4.995488, 8.652441, 0.0], [0.0, 0.0, 23.214223]], "positions": [[4.281848, 0.824042, 7.0], [6.422772, 1.236063, 8.208981], [4.99549, 2.884148, 9.6527], [3.568207, 4.532231, 7.0], [5.709132, 4.944252, 8.208981], [4.281849, 6.592336, 9.6527], [0.713642, 2.060105, 7.0], [2.854566, 2.472126, 8.208981], [1.427283, 4.12021, 9.6527], [2.854567, 8.24042, 7.0], [0.0, 0.0, 8.208981], [8.563696, 1.648085, 9.6527], [1e-06, 5.768294, 7.0], [2.140925, 6.180315, 8.208981], [0.713642, 7.828399, 9.6527], [7.136414, 3.296168, 7.0], [-0.713641, 3.708189, 8.208981], [-2.140923, 5.356273, 9.6527], [-3.568206, 7.004357, 7.0], [-1.427282, 7.416378, 8.208981], [2.140924, 0.412022, 9.6527], [2.450925, 5.526272, 16.214223], [1.737284, 7.586378, 14.647961], [0.310001, 5.938293, 13.0817], [5.30549, 3.054146, 16.214223], [4.591849, 5.114252, 14.647961], [3.164566, 3.466168, 13.0817], [8.160055, 0.58202, 16.214223], [7.446414, 2.642126, 14.647961], [6.019131, 0.994042, 13.0817], [-1.117282, 4.290209, 16.214223], [-1.830923, 6.350315, 14.647961], [6.732773, 4.70223, 13.0817], [1.737283, 1.818083, 16.214223], [1.023642, 3.878189, 14.647961], [-0.403641, 2.230105, 13.0817], [-0.40364, 7.998398, 16.214223], [3.878207, 1.406063, 14.647961], [-2.544564, 8.410419, 13.0817], [6.019132, 6.762335, 16.214223], [0.31, 0.17, 14.647961], [3.878208, 7.174356, 13.0817]]}, "relaxed": {"symbols": ["S", "Pt", "Te", "S", "Pt", "Te", "S", "Pt", "Te", "S", "Pt", "Te", "S", "Pt", "Te", "S", "Pt", "Te", "S", "Pt", "Te", "Se", "Zr", "Se", "Se", "Zr", "Se", "Se", "Zr", "Se", "Se", "Zr", "Se", "Se", "Zr", "Se", "Se", "Zr", "Se", "Se", "Zr", "Se"], "cell": [[9.990979, 0.0, 0.0], [-4.995488, 8.652441, 0.0], [0.0, 0.0, 23.388865]], "positions": [[4.27976, 0.825177, 7.0], [6.422318, 1.236004, 8.203286], [4.997314, 2.883697, 9.639831], [3.57013, 4.534006, 7.00059], [5.709988, 4.943427, 8.203152], [4.284709, 6.588383, 9.628743], [0.715477, 2.058998, 7.000841], [2.854967, 2.473398, 8.203615], [1.427127, 4.119877, 9.638256], [2.854268, 8.241928, 7.000477], [-0.000697, 0.000167, 8.204758], [8.558301, 1.645672, 9.634276], [-0.000851, 5.768034, 7.00194], [2.140008, 6.1808, 8.204566], [0.712994, 7.830171, 9.638037], [7.136966, 3.29388, 7.00005], [-0.712582, 3.707405, 8.204649], [-2.138551, 5.357051, 9.634991], [-3.569767, 7.003614, 7.000615], [-1.427567, 7.416253, 8.203785], [2.14003, 0.416732, 9.62903], [2.45015, 5.525378, 16.388328], [1.737398, 7.586532, 14.817871], [0.30939, 5.938255, 13.233344], [5.305645, 3.05389, 16.388232], [4.592332, 5.115217, 14.816836], [3.165126, 3.465316, 13.233801], [8.159347, 0.583244, 16.388537], [7.446102, 2.641733, 14.815551], [6.019536, 0.995638, 13.232588], [-1.117418, 4.291043, 16.388496], [-1.831585, 6.350877, 14.817445], [6.729562, 4.700627, 13.237306], [1.737599, 1.818926, 16.388447], [1.02409, 3.877218, 14.8189], [-0.400816, 2.231758, 13.239012], [-0.402501, 7.997903, 16.388137], [3.878482, 1.406142, 14.816407], [-2.54211, 8.4069, 13.245189], [6.019157, 6.761436, 16.388865], [0.310085, 0.169173, 14.814536], [3.875903, 7.176933, 13.245815]]}}, "notes_on_the_results": {"warnings": ["Whatever its alignment is said to be, the junction has next to no gap, by HSE06's or r²SCAN's edges or at the k-points of the strained stack. Electrons can then cross between the sheets, which the stack's coarse k-mesh counts badly, so the dipole, the barriers and the type of alignment are unreliable."]}, "run_times": ["r²SCAN+rVV10 relaxation of a free sheet in VASP, on 8×8 k-points, 2 runs (3 atoms): 303 to 341 s each on 16 vCPUs (Intel Xeon).", "r²SCAN and HSE06 bands of a free sheet in VASP, on 12×12 k-points, 2 runs (3 atoms): 122 to 206 s each on 16 vCPUs (AMD EPYC).", "r²SCAN bands of a free sheet with spin–orbit coupling in VASP, on 24×24 k-points, 2 runs (3 atoms): 168 to 206 s each on 16 vCPUs (AMD EPYC, Intel Xeon).", "r²SCAN+rVV10 search for the stack's spacing in VASP, on 3×3 k-points (42 atoms): 1,949 s on 16 vCPUs (AMD EPYC).", "r²SCAN+rVV10 relaxation of the stack in VASP, on 3×3 k-points (42 atoms): 1,231 s on 16 vCPUs (AMD EPYC).", "r²SCAN+rVV10 energy and dipole of the stack in VASP, on 3×3 k-points (42 atoms): 776 s on 16 vCPUs (AMD EPYC).", "r²SCAN+rVV10 energy and dipole of the stack's lower sheet in VASP, on 3×3 k-points (21 atoms): 270 s on 16 vCPUs (AMD EPYC).", "r²SCAN+rVV10 energy and dipole of the stack's upper sheet in VASP, on 3×3 k-points (21 atoms): 580 s on 16 vCPUs (AMD EPYC)."]}